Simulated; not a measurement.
{"formula": "Mg3Hf2TiN6", "space_group": "C2/m", "property": "Seebeck coefficient against doping and temperature", "of": {"carriers": "electrons"}, "method": {"name": "Boltzmann equation at a constant relaxation time, on r²SCAN's bands with spin–orbit coupling", "program": "The DFT code and BoltzTraP2 26.3.1", "known_error": "In our only tests with gaps over 1 eV in r²SCAN, on three oxides and TiCoSb, whose gaps reach 2.2 eV, it fell short of all 14 measured coefficients, typically by a third."}, "notes": ["BoltzTraP2 interpolated the bands from 505 k-points that symmetry leaves distinct, and misses further points near the edges by about 2 meV.", "Each mass is that of one parabolic band with as many electrons and the same conductivity or Seebeck coefficient. Those are of the electrons alone, and count the undoped crystal's own among them.", "The values without an axis are for grains of all orientations side by side. In so low a symmetry the axes are the conductivity's principal ones, which are found anew at each doping and temperature.", "While one sign of carrier conducts, the coefficient depends on how the relaxation time changes with energy, and not on its length. The second set of values has scattering in proportion to the density of states, which in doped crystals missed measurements by more, nearly always falling short, and sometimes had the wrong sign.", "The highest power factor is sought among the dopings of 10¹⁷ to 10²¹ per cm³ that give the coefficient the carriers' own sign, and leave the Fermi level within 0.5 eV of the gap.", "Doping only moves the Fermi level in the static crystal's bands, which is crude at 10²¹ per cm³. Phonon drag and polarons are left out, and whether the crystal can be so doped or so heated isn't calculated."], "caution": "Some of these results are doubtful; see the notes after them.", "values": {"net_doping_per_cm3": [1e+18, 1e+19, 1e+20, 1e+21], "seebeck_coefficient_microvolt_per_K": {"300 K": [-489, -299, -145, -41], "600 K": [-612, -415, -229, -78], "900 K": [-632, -472, -279, -107]}, "seebeck_coefficient_with_scattering_by_density_of_states_microvolt_per_K": {"300 K": [-390, -202, -73, -23], "600 K": [-516, -321, -150, -43], "900 K": [-563, -391, -206, -62]}, "seebeck_coefficient_by_axis_microvolt_per_K": {"best conducting": {"300 K": [-479, -288, -138, -40], "600 K": [-604, -408, -224, -79], "900 K": [-636, -470, -278, -112]}, "second": {"300 K": [-479, -289, -138, -39], "600 K": [-603, -406, -222, -75], "900 K": [-626, -465, -272, -102]}, "third": {"300 K": [-565, -371, -178, -45], "600 K": [-649, -450, -252, -80], "900 K": [-633, -490, -292, -104]}}, "conductivity_over_relaxation_time_1e18_per_ohm_m_s": {"300 K": [0.056, 0.56, 5.4, 45], "600 K": [0.052, 0.52, 5.1, 43], "900 K": [0.051, 0.48, 4.7, 40]}, "conductivity_over_relaxation_time_by_axis_1e18_per_ohm_m_s": {"best conducting": {"300 K": [0.084, 0.83, 7.5, 58], "600 K": [0.072, 0.71, 6.8, 56], "900 K": [0.067, 0.64, 6.2, 53]}, "second": {"300 K": [0.065, 0.64, 5.8, 44], "600 K": [0.055, 0.55, 5.2, 42], "900 K": [0.051, 0.48, 4.7, 39]}, "third": {"300 K": [0.02, 0.21, 3.0, 33], "600 K": [0.029, 0.3, 3.2, 31], "900 K": [0.033, 0.31, 3.1, 29]}}, "undoped_seebeck_coefficient_microvolt_per_K": {"600 K": -244, "900 K": -174}, "undoped_seebeck_coefficient_with_scattering_by_density_of_states_microvolt_per_K": {"600 K": -315, "900 K": -286}, "undoped_seebeck_coefficient_by_axis_microvolt_per_K": {"best conducting": {"600 K": -353, "900 K": -254}, "second": {"600 K": -194, "900 K": -151}, "third": {"600 K": -117, "900 K": -68}}, "undoped_conductivity_over_relaxation_time_1e18_per_ohm_m_s": {"600 K": 0.00022, "900 K": 0.015}, "undoped_conductivity_over_relaxation_time_by_axis_1e18_per_ohm_m_s": {"best conducting": {"600 K": 0.00027, "900 K": 0.019}, "second": {"600 K": 0.00022, "900 K": 0.015}, "third": {"600 K": 0.00015, "900 K": 0.011}}, "undoped_carriers_of_each_sign_per_cm3": {"600 K": 2600000000000000.0, "900 K": 1.9e+17}, "fermi_level_above_the_conduction_band_bottom_eV": {"300 K": [-0.07, -0.01, 0.08, 0.27], "600 K": [-0.22, -0.1, 0.04, 0.26], "900 K": [-0.39, -0.21, -0.02, 0.24]}, "conductivity_mass_in_electron_masses": {"300 K": [0.5, 0.5, 0.52, 0.63], "600 K": [0.54, 0.54, 0.56, 0.66], "900 K": [0.59, 0.59, 0.6, 0.7]}, "seebeck_mass_in_electron_masses": {"300 K": [0.97, 1.0, 1.3, 1.4], "600 K": [1.3, 1.3, 1.3, 1.3], "900 K": [1.3, 1.3, 1.3, 1.3]}, "highest_power_factor_over_relaxation_time_1e10_W_per_m_K2_s": {"300 K": 12, "600 K": 33, "900 K": 52}, "doping_at_that_power_factor_per_cm3": {"300 K": 2e+20, "600 K": 4e+20, "900 K": 5e+20}, "seebeck_coefficient_at_that_power_factor_microvolt_per_K": {"300 K": -106, "600 K": -139, "900 K": -157}, "gap_of_these_bands_eV": 1.07}, "structure": {"cell": {"a": 13.595, "b": 3.129, "c": 6.229, "beta": 102.96}, "sites": [["Mg", "2a", 0, 0, 0], ["Mg", "4i", 0.3371, 0, 0.6676], ["Hf", "4i", 0.3352, 0, 0.172], ["Ti", "2c", 0, 0, 0.5], ["N", "4i", 0.1592, 0, 0.5844], ["N", "4i", 0.1681, 0, 0.0772], ["N", "4i", 0.498, 0, 0.2674]], "relaxed_in": "r²SCAN", "starting_structure": "a calculated one from the Alexandria database"}, "ground_state": {"method": "r²SCAN", "program": "dft", "energy_above_hull_meV_per_atom": 25, "magnetic_order": "none"}, "notes_on_the_results": {"notes": ["The undoped crystal's own electrons and holes change the coefficient by 10 μV/K or more up to 10¹⁸ per cm³ at 900 K, and the second set's often at heavier doping and lower temperature too. Those values hang on the gap, and on giving electrons and holes the same relaxation time. r²SCAN usually makes a gap too narrow. HSE06 gives these bands a gap of 1.73 eV.", "The bands have a gap of 1.07 eV, against a gap of 1.09 eV without spin–orbit coupling.", "Within 0.3 eV of their bottom, the conduction bands have minima at the zone-boundary point k = (1, 0, 0) (one valley) and at the zone-boundary point k = (0.5, 0.5, 0) (2 valleys, 0.06 eV higher). Here k is in the reciprocal axes of the conventional cell. Valleys with a barrier of under 15 meV between them count as one.", "The undoped values hang on the gap, and the coefficient above all on the assumption that electrons and holes have the same relaxation time. At 600 K they hold only for a perfect crystal, since a real one's defects can outnumber so few carriers. At 300 K the gap is too wide for the sums to give them.", "The remaining notes are on the crystal's structure and ground state.", "At its size, the gap in r²SCAN is typically 20 to 40% too narrow, by our tests, and can be under half the real one."]}, "run_times": {"this_property": ["r²SCAN+SOC single point with band energies, 3 runs (12 atoms, 80 k-points): from 15 s (bands at 82 k-points) to 49 s (bands at 243 k-points) on 16 vCPUs, summing to 91 s.", "BoltzTraP2, band interpolation and Boltzmann transport (12 atoms, 7 bands, 505 irreducible k-points): 7 s on 4 vCPUs (AMD EPYC).", "BoltzTraP2, band interpolation and search for valleys (12 atoms, 7 bands, 505 irreducible k-points): 5 s on 4 vCPUs (AMD EPYC).", "Together these used 25 vCPU-minutes."]}}